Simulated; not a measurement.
{"formula": "Hg3HfS2Cl6", "space_group": "P2_1/c", "property": "electric field gradients and quadrupole couplings", "method": {"name": "r²SCAN+rVV10", "program": "dft", "known_error": "These runs use's own PAW data, which differ from the ground state's."}, "notes": ["The gradients are for atoms at rest. Vzz is the tensor's principal value of largest size. A coupling is the size of eQVzz/h, for the isotope's tabulated quadrupole moment Q (Stone, IAEA, INDC(NDS)-0833, 2021). A site's number counts its element's sites in the structure's order.", "Spin–orbit coupling is left out, which can move the gradients at and beside Hg and Hf. In our tests it moved some heavy elements' by next to nothing, and Bi's in Bi₂Se₃ by over half.", "The remaining notes are on the crystal's structure and ground state.", "The gap of a halide in r²SCAN+rVV10 is typically 25 to 35% too narrow, by our tests."], "values": {"sites": {"Hg1": {"Vzz_1e21_V_per_m2": -55.4, "asymmetry": 0.04, "Vzz_axis": "towards a neighbouring S", "isotope": "201Hg", "quadrupole_coupling_size_MHz": 519, "highest_NQR_line_MHz": 259}, "Hg2": {"Vzz_1e21_V_per_m2": -61.5, "asymmetry": 0.1, "Vzz_axis": "towards a neighbouring S", "isotope": "201Hg", "quadrupole_coupling_size_MHz": 576, "highest_NQR_line_MHz": 288}, "Hf": {"Vzz_1e21_V_per_m2": 4.53, "asymmetry": 0.35, "isotope": "177Hf", "quadrupole_coupling_size_MHz": 369, "highest_NQR_line_MHz": 78.0}, "S": {"Vzz_1e21_V_per_m2": -8.74, "asymmetry": 0.15, "isotope": "33S", "quadrupole_coupling_size_MHz": 14.7, "highest_NQR_line_MHz": 7.36}, "Cl1": {"Vzz_1e21_V_per_m2": 6.91, "asymmetry": 0.55, "isotope": "35Cl", "quadrupole_coupling_size_MHz": 13.7, "highest_NQR_line_MHz": 7.16}, "Cl2": {"Vzz_1e21_V_per_m2": 6.58, "asymmetry": 0.33, "isotope": "35Cl", "quadrupole_coupling_size_MHz": 13.0, "highest_NQR_line_MHz": 6.61}, "Cl3": {"Vzz_1e21_V_per_m2": 6.22, "asymmetry": 0.16, "isotope": "35Cl", "quadrupole_coupling_size_MHz": 12.3, "highest_NQR_line_MHz": 6.17}}}, "structure": {"cell": {"a": 6.52, "b": 7.34, "c": 12.931, "beta": 92.33}, "sites": [["Hg", "2a", 0, 0, 0], ["Hg", "4e", 0.0075, 0.1966, 0.2635], ["Hf", "2d", 0.5, 0, 0.5], ["S", "4e", 0.1639, 0.5433, 0.6689], ["Cl", "4e", 0.1758, 0.6425, 0.9402], ["Cl", "4e", 0.3552, 0.0557, 0.669], ["Cl", "4e", 0.3706, 0.2076, 0.9341]], "relaxed_in": "r²SCAN+rVV10", "starting_structure": "a calculated one from the Materials Cloud three-dimensional crystals database, as copied in the data set Massive Atomic Diversity"}, "ground_state": {"method": "r²SCAN+rVV10", "program": "dft", "energy_above_hull_meV_per_atom": 0, "magnetic_order": "none"}, "notes_on_the_results": {"notes": ["We haven't compared a gradient at Hg1 and Hg2 with measurement, so the known error doesn't cover it."]}, "run_times": {"this_property": ["r²SCAN+rVV10 single point with electric field gradients (24 atoms, 72 k-points): 35 s on 4 vCPUs (Intel Xeon)."]}}